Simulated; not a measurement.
{"property": "hyperfine couplings of a paramagnetic defect, as ESR and ENDOR would see them", "host": "zinc-blende GaP", "formula": "GaP", "defect": "Cr on a site of Ga", "symbol": "Cr_Ga", "charge": -1, "spin_S": "2", "method": "Every coupling is calculated by DFT, and not measured, in the plane-wave PAW program VASP 6.6.1 (a patched build), with the tensors as in Szász, Hornos, Marsman and Gali (Phys. Rev. B 88, 075202). Each is under its method's name: the screened hybrid HSE06; DD-PBE0, an unscreened hybrid with a share of 1/ε∞ = 0.107 of exact exchange (with ε∞ from r²SCAN in our DFT code); the meta-GGA r²SCAN; or the GGA PBEsol. With less exact exchange a trapped carrier tends to spread further. The cell has 216 sites, on r²SCAN's lattice from our DFT code, with one mean-value k-point, a cutoff of 400 eV and the PAW files Cr_pv, Ga_GW and P_GW. The starting structure and the spin came from an earlier search over sites, shapes and spins, in r²SCAN and HSE06 in our DFT code. HSE06 relaxed it at that spin, aiming at forces under 0.05 eV/Å. Each method was then made self-consistent at that one structure and spin, from HSE06's orbitals. To show the one k-point's error, which is probably smaller in the hybrids, PBEsol was also run on a 2×2×2 Monkhorst–Pack mesh. The contact term includes VASP's perturbative term for the core's polarisation at Cr, which VASP finds with a GGA's potential in every method. It leaves out the frozen core's polarisation at Ga and P. No quadrupole coupling is given for Ga, as the field gradient there depends too much on the PAW file or on spin–orbit coupling. No zero-field splitting is given, since this method can't give one for spins on heavier atoms or on separate anions. The calculation is scalar-relativistic, with no spin–orbit coupling, and so has no g shift and no orbital term. It has no vibrations either. Nuclear spins, moments and abundances are from EasySpin's table, after Stone (IAEA INDC(NDS)-0658 and 0650).", "lab_check": "For transition-metal guests' own nuclei, the method missed its check against 28 measured couplings: HSE06's median error in a coupling's size was 39%, with 8 within 30%. DD-PBE0's was 39%, r²SCAN's 51% and PBEsol's 48%. Even the 16 d³ and d⁵ ions of V to Fe, which have little orbital moment, were all too small in size in HSE06, by 30 to 57%. The 5 d⁷ and d⁸ ions of Co, Ni and Cu, whose orbital term is left out, were all too large, by 15 to 216%. For nuclei other than transition-metal guests' own, the method passed its check against 73 measured couplings of 45 centres: HSE06's median error in a coupling's size was 7%, with 65 within 30%. DD-PBE0's was 7%, r²SCAN's 10% and PBEsol's 19%. HSE06's median error in 16 measured quadrupole couplings' sizes was 8%, and 58 of 71 centres had the point group of their source's model. Signs weren't checked, and many of the measured values were read from abstracts or from others' tables. Another 8 measured centres have no finished calculation.", "known_error": "In tests in HSE06 on a few centres, the largest coupling of the atom with the most spin changed by up to 7% in a cell twice as large (5 centres, in SiC, AlN, Si₃N₄ and HfO₂), by up to 3% with a higher cutoff and finer grids (9 centres), and by under 1% when relaxed further (10). In the first two of those tests, weaker couplings changed by up to 11% and 6%. All of those were at the Γ point. For five more centres in smaller cells of InGaZnO₄, In₂O₃ and ZnO, three of them at a mean-value point, the higher cutoff and finer grids changed none by over 4%. In narrower gaps the spin reaches further, and the errors are larger: for Se⁺ in Si, in PBEsol, 512 sites on a mesh changed the nearest Si's coupling by about 20%, and a weaker one by over a factor of two. Each PAW file was tested on a few small radicals or free ions, against all-electron X2C in PySCF in the same functional, with the coupling's operator by our own code. Each isotope below has VASP's error in a for the worst test with s-like spin, and for the worst with pure p or d spin, whose a comes from polarisation alone, where there was such a test. Those errors are percentages of the all-electron HSE06 value, and a positive one lies on the side away from zero. With p or d spin, much of r²SCAN's and PBEsol's difference from HSE06 in a is this error in the core's treatment, so b and the atoms' spins compare the functionals more fairly. The field gradients weren't tested in that way. Quadrupole couplings of B, Zn, Ga, Ge and In may be somewhat off. Searching 47 defects again, with three times the random moves, found a state that was over 0.1 eV lower at 5 of their 154 stable charges (3%), all in oxides.", "definitions": "Couplings are for H = S·A·I, with the state's whole spin S, and include the sign of the isotope's magnetic moment. The isotropic part a is the contact term. The axial part b is half of the dipolar principal value of largest size, so an axial tensor has a + 2b along its axis and a − b across it. At g = 2, 28.0 MHz splits a line by 1 mT. Vzz is the electric field gradient's principal value of largest size, and η is |Vxx − Vyy|/|Vzz|. In the methods other than HSE06, b and Vzz are from the principal values whose axes lie nearest to HSE06's. An atom's spin is the net spin, in electrons, of all the space that is nearer to it than to any other atom, so a vacancy's is shared among its neighbours. The parts by angular momentum are those within its PAW sphere, which misses much of a diffuse orbital and can take in some of a neighbour's. Places are in Å from the defect's middle. They and the axes are in the Cartesian frame of the primitive cell below. A small v is a vacancy.", "notes": ["Spin lies in the d shell of Cr. Except in high-spin d⁵ and octahedral d³, the missing orbital term can change its couplings by up to a factor of three, or even their sign."], "structure_in_HSE06": {"in_words": "One Cr lies on a 4-fold site of Ga, with 4 P at 2.39 to 2.41 Å.", "atoms_as_element_x_y_z_spin": ["Cr 0.00 0.00 0.00 3.78", "P -1.32 -1.41 1.41 -0.03", "P 1.33 -1.44 -1.38 -0.01", "P 1.33 1.39 1.44 -0.01", "P -1.38 1.40 -1.40 0.01"]}, "spin_on_all_atoms_by_element": {"HSE06": {"Cr": 3.78, "Ga": 0.18, "P": 0.03}, "DD-PBE0": {"Cr": 3.69, "Ga": 0.22, "P": 0.09}, "r²SCAN": {"Cr": 3.69, "Ga": 0.24, "P": 0.07}, "PBEsol": {"Cr": 3.54, "Ga": 0.28, "P": 0.18}, "PBEsol on the mesh": {"Cr": 3.54, "Ga": 0.28, "P": 0.18}}, "isotopes": {"⁵³Cr": {"I": "3/2", "γ/2π_MHz/T": -2.411, "Q_barn": -0.15, "natural_abundance_percent": 9.501, "tests_on_radicals": {"with pure d spin": {"all_electron_a_in_HSE06_MHz": 62.9, "VASP's_error_percent": {"HSE06": 1, "r²SCAN": 27, "PBEsol": 7}}}}, "³¹P": {"I": "1/2", "γ/2π_MHz/T": 17.251, "natural_abundance_percent": 100.0, "tests_on_radicals": {"with s-like spin": {"all_electron_a_in_HSE06_MHz": 1159, "VASP's_error_percent": {"HSE06": 2, "r²SCAN": -4, "PBEsol": 3}}, "with pure p spin": {"all_electron_a_in_HSE06_MHz": 131, "VASP's_error_percent": {"HSE06": 14, "r²SCAN": -21, "PBEsol": 31}}, "VASP's_error_in_b_in_HSE06_percent": -1}}, "⁶⁹Ga": {"I": "3/2", "γ/2π_MHz/T": 10.248, "Q_barn": 0.171, "natural_abundance_percent": 60.108, "tests_on_radicals": {"with s-like spin": {"all_electron_a_in_HSE06_MHz": 1783, "VASP's_error_percent": {"HSE06": 1, "r²SCAN": -4, "PBEsol": 1}}, "with pure p spin": {"all_electron_a_in_HSE06_MHz": -310, "VASP's_error_percent": {"HSE06": 6, "r²SCAN": 39, "PBEsol": 2}}, "VASP's_error_in_b_in_HSE06_percent": 3}}}, "about_the_shells": "No symmetry was imposed on the runs. The approximate point group has those of the crystal's operations that keep the nearby atoms within 0.07 Å (0.2 Å in a flexible network, if its bonds match), and the main spins and their couplings within 15%, in HSE06 or on a mesh if one was run. Spins and tensors are averaged over it, since the supercell and its k-point often have less symmetry than the defect. Where they split like nuclei by more than that, the group found is too low. A shell is the nuclei of one element that lie about as far from the defect's middle and whose principal values match within about 5% of the largest, by symmetry or by chance. Its values are their mean, and its place, neighbours and axis are those of one of them. Only the defect's own atoms, those with the most spin and the most strongly coupled are given, and none that lies nearly as close to the defect's image in the next cell. The values are for one frozen structure, whose spin can be gathered on fewer atoms than ESR finds. A real centre that hops or tunnels between like distortions shows their average, and one on another of the host's sites may differ.", "approximate_point_group": "Cs", "shells": [{"nucleus": "⁵³Cr", "count": 1, "role": "the defect's own and the one with the most spin in HSE06", "caution": "Some of these results are doubtful; see the notes after them.", "place_Å": "0.00 0.00 0.00", "neighbours": "4 P at 2.39 to 2.41 Å", "spin_on_each_atom": {"HSE06": 3.784, "DD-PBE0": 3.686, "r²SCAN": 3.691, "PBEsol": 3.536, "PBEsol on the mesh": 3.538}, "spin_in_its_sphere_in_HSE06": {"s": 0.043, "p": 0.053, "d": 3.419}, "isotropic_a_MHz": {"HSE06": 14.6, "DD-PBE0": 12.9, "r²SCAN": 5.69, "PBEsol": 11.9, "PBEsol on the mesh": 11.9}, "core's_part_of_a_in_HSE06_MHz": 49.2, "axial_b_MHz": {"HSE06": -3.85, "DD-PBE0": -3.25, "r²SCAN": -3.24, "PBEsol": -2.69, "PBEsol on the mesh": -2.15}, "principal_values_in_HSE06_MHz": [19.9, 16.9, 6.85], "axis_of_b_in_HSE06": "0.93 -0.26 0.26", "quadrupole_coupling_eQVzz/h_MHz": {"HSE06": 21.9, "DD-PBE0": 17.3, "r²SCAN": 19.2, "PBEsol": 13.8, "PBEsol on the mesh": 8.52}, "η_in_HSE06": 0.72, "notes_on_the_results": {"caution": ["Between the one k-point and the mesh, PBEsol differs by over a third in this shell's quadrupole coupling, so every method is rough there."]}}, {"nucleus": "³¹P", "count": 1, "place_Å": "-1.32 -1.41 1.41", "from_the_nearest_atom_with_the_most_spin_Å": 2.39, "neighbours": "3 Ga at 2.32 to 2.35 Å and 1 Cr at 2.39 Å", "spin_on_each_atom": {"HSE06": -0.032, "DD-PBE0": -0.026, "r²SCAN": -0.042, "PBEsol": -0.013, "PBEsol on the mesh": 0.001}, "spin_in_its_sphere_in_HSE06": {"s": -0.009, "p": -0.054, "d": 0.014}, "isotropic_a_MHz": {"HSE06": -44.2, "DD-PBE0": -40.0, "r²SCAN": -47.5, "PBEsol": -38.5, "PBEsol on the mesh": -34.4}, "axial_b_MHz": {"HSE06": -4.74, "DD-PBE0": -5.19, "r²SCAN": -6.11, "PBEsol": -5.32, "PBEsol on the mesh": -4.1}, "principal_values_in_HSE06_MHz": [-53.7, -40.0, -39.0], "axis_of_b_in_HSE06": "0.71 0.50 -0.50"}, {"nucleus": "³¹P", "count": 2, "place_Å": "1.33 -1.44 -1.38", "from_the_nearest_atom_with_the_most_spin_Å": 2.4, "neighbours": "3 Ga at 2.32 to 2.35 Å and 1 Cr at 2.40 Å", "spin_on_each_atom": {"HSE06": -0.006, "DD-PBE0": 0.003, "r²SCAN": -0.002, "PBEsol": 0.018, "PBEsol on the mesh": 0.014}, "spin_in_its_sphere_in_HSE06": {"s": -0.007, "p": -0.041, "d": 0.013}, "isotropic_a_MHz": {"HSE06": -33.2, "DD-PBE0": -30.7, "r²SCAN": -34.0, "PBEsol": -30.0, "PBEsol on the mesh": -30.2}, "axial_b_MHz": {"HSE06": -2.84, "DD-PBE0": -2.96, "r²SCAN": -3.03, "PBEsol": -2.87, "PBEsol on the mesh": -2.99}, "principal_values_in_HSE06_MHz": [-38.9, -30.8, -30.0], "axis_of_b_in_HSE06": "0.79 -0.35 -0.50"}, {"nucleus": "⁶⁹Ga", "count": 1, "place_Å": "-0.01 -2.76 2.77", "from_the_nearest_atom_with_the_most_spin_Å": 3.91, "neighbours": "4 P at 2.32 to 2.37 Å", "spin_on_each_atom": {"HSE06": 0.019, "DD-PBE0": 0.022, "r²SCAN": 0.024, "PBEsol": 0.026, "PBEsol on the mesh": 0.024}, "spin_in_its_sphere_in_HSE06": {"s": 0.008, "p": 0.009, "d": 0.002}, "isotropic_a_MHz": {"HSE06": 30.1, "DD-PBE0": 35.8, "r²SCAN": 39.0, "PBEsol": 42.6, "PBEsol on the mesh": 36.6}, "axial_b_MHz": {"HSE06": 1.02, "DD-PBE0": 1.01, "r²SCAN": 1.19, "PBEsol": 0.94, "PBEsol on the mesh": 0.87}, "principal_values_in_HSE06_MHz": [32.2, 29.1, 29.1], "axis_of_b_in_HSE06": "0.68 -0.52 0.52"}, {"nucleus": "⁶⁹Ga", "count": 2, "place_Å": "2.70 -2.74 -0.01", "from_the_nearest_atom_with_the_most_spin_Å": 3.85, "neighbours": "4 P at 2.33 to 2.37 Å", "spin_on_each_atom": {"HSE06": 0.016, "DD-PBE0": 0.019, "r²SCAN": 0.021, "PBEsol": 0.023, "PBEsol on the mesh": 0.02}, "spin_in_its_sphere_in_HSE06": {"s": 0.007, "p": 0.008, "d": 0.001}, "isotropic_a_MHz": {"HSE06": 27.3, "DD-PBE0": 33.4, "r²SCAN": 37.8, "PBEsol": 40.9, "PBEsol on the mesh": 35.5}, "axial_b_MHz": {"HSE06": 0.89, "DD-PBE0": 0.88, "r²SCAN": 1.03, "PBEsol": 0.86, "PBEsol on the mesh": 0.78}, "principal_values_in_HSE06_MHz": [29.1, 26.6, 26.2], "axis_of_b_in_HSE06": "0.63 -0.51 0.58"}, {"nucleus": "³¹P", "count": 1, "place_Å": "-1.38 1.40 -1.40", "from_the_nearest_atom_with_the_most_spin_Å": 2.41, "neighbours": "3 Ga at 2.32 to 2.33 Å and 1 Cr at 2.41 Å", "spin_on_each_atom": {"HSE06": 0.008, "DD-PBE0": 0.018, "r²SCAN": 0.018, "PBEsol": 0.031, "PBEsol on the mesh": 0.024}, "spin_in_its_sphere_in_HSE06": {"s": -0.006, "p": -0.034, "d": 0.012}, "isotropic_a_MHz": {"HSE06": -25.0, "DD-PBE0": -23.6, "r²SCAN": -24.7, "PBEsol": -23.6, "PBEsol on the mesh": -26.9}, "axial_b_MHz": {"HSE06": -1.62, "DD-PBE0": -1.53, "r²SCAN": -1.17, "PBEsol": -1.37, "PBEsol on the mesh": -2.08}, "principal_values_in_HSE06_MHz": [-28.2, -24.0, -22.7], "axis_of_b_in_HSE06": "0.81 -0.41 0.41"}, {"nucleus": "⁶⁹Ga", "count": 4, "place_Å": "0.00 2.75 2.77", "from_the_nearest_atom_with_the_most_spin_Å": 3.9, "neighbours": "4 P at 2.32 to 2.37 Å", "spin_on_each_atom": {"HSE06": 0.014, "DD-PBE0": 0.016, "r²SCAN": 0.018, "PBEsol": 0.019, "PBEsol on the mesh": 0.019}, "spin_in_its_sphere_in_HSE06": {"s": 0.006, "p": 0.006, "d": 0.001}, "isotropic_a_MHz": {"HSE06": 22.9, "DD-PBE0": 27.6, "r²SCAN": 30.4, "PBEsol": 33.0, "PBEsol on the mesh": 32.7}, "axial_b_MHz": {"HSE06": 0.8, "DD-PBE0": 0.79, "r²SCAN": 0.92, "PBEsol": 0.76, "PBEsol on the mesh": 0.7}, "principal_values_in_HSE06_MHz": [24.5, 22.2, 22.0], "axis_of_b_in_HSE06": "0.68 -0.50 -0.54"}, {"nucleus": "⁶⁹Ga", "count": 2, "place_Å": "-2.72 0.02 -2.72", "from_the_nearest_atom_with_the_most_spin_Å": 3.84, "neighbours": "4 P at 2.33 to 2.37 Å", "spin_on_each_atom": {"HSE06": 0.013, "DD-PBE0": 0.016, "r²SCAN": 0.017, "PBEsol": 0.019, "PBEsol on the mesh": 0.018}, "spin_in_its_sphere_in_HSE06": {"s": 0.005, "p": 0.006, "d": 0.001}, "isotropic_a_MHz": {"HSE06": 20.7, "DD-PBE0": 25.5, "r²SCAN": 28.3, "PBEsol": 30.6, "PBEsol on the mesh": 31.5}, "axial_b_MHz": {"HSE06": 0.7, "DD-PBE0": 0.7, "r²SCAN": 0.78, "PBEsol": 0.69, "PBEsol on the mesh": 0.65}, "principal_values_in_HSE06_MHz": [22.1, 20.2, 19.8], "axis_of_b_in_HSE06": "0.69 0.52 0.50"}], "agreement_between_methods": {"about": "Each is against HSE06. The overlap is 1 − Σ|s − s′|/Σ(|s| + |s′|) over all atoms, and is 1 where their spins are the same. The counts and the mean are over the shells above that have a principal value of 5 MHz or more in HSE06, and the mean is of the changes' sizes, in the principal value whose axis lies nearest to that of HSE06's largest.", "DD-PBE0": {"overlap_of_the_atoms'_spins": 0.98, "shells_with_the_same_sign_of_a": "8 of 8", "same_strongest_shell": true, "mean_change_in_the_largest_principal_value_percent": 14}, "r²SCAN": {"overlap_of_the_atoms'_spins": 0.97, "shells_with_the_same_sign_of_a": "8 of 8", "same_strongest_shell": true, "mean_change_in_the_largest_principal_value_percent": 24}, "PBEsol": {"overlap_of_the_atoms'_spins": 0.94, "shells_with_the_same_sign_of_a": "8 of 8", "same_strongest_shell": true, "mean_change_in_the_largest_principal_value_percent": 27}}, "host_crystal": {"space_group": "F-43m", "primitive_cell_Å": ["2.7260 -2.7260 0.0000", "-2.7260 0.0000 -2.7260", "2.7260 2.7260 0.0000"], "supercell_matrix": [[-3, -6, -3], [-3, 0, 3], [-3, 0, -3]], "nearest_image_Å": 16.4}, "run_times": ["a rough start in PBEsol or PBEsol+U, an HSE06 relaxation, and the couplings in HSE06 and then in the three other methods, and in PBEsol on a mesh, in VASP (216 atoms): 19,210 s on 32 vCPUs (Intel Xeon)."]}